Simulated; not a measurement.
{"formula": "ZnS", "space_group": "P6_3mc", "property": "point defect", "of": {"defect": "S vacancy", "site": ["S", "2b", "1/3", "2/3", 0.4688]}, "method": {"name": "r²SCAN supercell at one k-point, searched from several starting structures in PBEsol, corrected for its size, and set against HSE06's band edges", "program": "VASP 6.6.1, with our DFT code for the band edges and the permittivity, and pydefect 0.10.1 for the correction", "known_error": "Seven anion vacancies' levels were 0.6 eV from measured ones on average; formation energies were 0.5 eV off for Schottky and Frenkel pairs, nearly all in halides, and a like calculation of neutral oxygen vacancies was 0.8 eV off."}, "notes": ["The remaining notes are on the crystal's structure and ground state.", "The gap in r²SCAN is typically 20 to 30% too narrow, by our tests."], "caution": "Some of these results are doubtful; see the notes after them.", "values": {"host_band_gap_eV": 3.39, "stable_charges": [2, 0, -2], "further_charges_may_be_stable": true, "transition_levels": [{"charges": "+2/0", "above_valence_band_eV": 1.61, "below_conduction_band_eV": 1.78}, {"charges": "0/-2", "above_valence_band_eV": 2.93, "below_conduction_band_eV": 0.45}], "formation_energy_with_fermi_level_at_valence_band_top_eV": {"+2": -1.21, "+1": 0.84, "0": 2.01, "-1": 4.95, "-2": 7.88}, "formation_energy_with_fermi_level_in_mid_gap_eV": 2.01, "growth_for_these_energies": {"favours_the_defect": "most", "chemical_potentials_from_elements_at_0_K_eV": {"S": -1.96}, "in_equilibrium_with": ["elemental Zn"]}, "opposite_growth": {"chemical_potentials_from_elements_at_0_K_eV": {"S": 0.0}, "in_equilibrium_with": ["elemental S"], "adds_to_formation_energy_eV": 1.96}, "capture_of_a_carrier": {"charge_before": 1, "captures": "hole", "zero_phonon_line_eV": 2.04, "relaxation_energy_eV": 1.12, "mean_phonon_energy_meV": 19, "huang_rhys_factor": 60.4, "classical_barrier_to_nonradiative_capture_eV": 0.19, "emission_peak_if_radiative_eV": 0.92, "emission_width_at_300_K_eV": 0.58}}, "structure": {"cell": {"a": 3.81, "c": 24.913}, "sites": [["Zn", "2a", 0, 0, 0], ["Zn", "2b", "1/3", "2/3", 0.1249], ["Zn", "2b", "1/3", "2/3", 0.3751], ["Zn", "2b", "1/3", "2/3", 0.75], ["S", "2a", 0, 0, 0.0937], ["S", "2b", "1/3", "2/3", 0.2186], ["S", "2b", "1/3", "2/3", 0.4688], ["S", "2b", "1/3", "2/3", 0.8438]], "relaxed_in": "r²SCAN", "starting_structure": "a measured one from the Crystallography Open Database"}, "ground_state": {"method": "r²SCAN", "program": "our DFT code", "energy_above_hull_meV_per_atom": 0, "magnetic_order": "none"}, "notes_on_the_results": {"notes": ["Charges from +2 to −2 were calculated, in a supercell of 112 atoms whose images lie 10.1 Å apart. There, at one mean-value k-point, away from Γ, VASP relaxed 15 defect structures with PBEsol, and then, with r²SCAN, the best at each charge that the defect held. A relaxation stops, often at its first step in the second functional, once it is predicted to gain under 4 meV more in the first or 8 meV in the second, and that gain is counted. One that runs out of steps may have up to 50 meV left. The size correction (after Kumagai and Oba) uses a static permittivity of 8.5 to 8.6 by axis. Of three sites it is on the one that is lowest at a charge of +2, by 0.04 and 0.10 eV in PBEsol. Its other charges were started only there, and on another site its levels may differ. Of the four sites that S has, only three were calculated.", "Aligned by the mean electrostatic potential, HSE06's valence-band top lies 0.46 eV below r²SCAN's, and its conduction-band bottom 0.20 eV above r²SCAN's, whose gap is 2.72 eV with the supercell's settings. Unless it is said below, a deep level stays put while those edges move, so its depth changes by that edge's shift.", "The level (+2/0) takes more than one electron at once (negative U), and there the charge +1 lies 0.43 eV higher. The level (0/−2) takes more than one electron at once, but there the charge −1 lies 0.01 eV higher, so near that a negative U isn't shown.", "At a charge of +2, its 4 nearest Zn (at first 2.33 Å away) move about 0.6 Å outwards. At a charge of 0, its 4 nearest Zn (at first 2.33 Å away) move by up to 0.5 Å outwards and 0.5 Å inwards. At a charge of −2, its 4 nearest Zn (at first 2.33 Å away) move about 0.45 Å inwards.", "At a charge of +1 the defect can capture a hole from the valence-band top, which frees 2.04 eV. The atoms then move, by 7.7 amu^½ Å in mass-weighted distance, and give 1.12 eV to phonons, so the emission peaks at 0.92 eV. Of that relaxation, 0.07 eV is the correction for the cell's size, mostly for the ions' polarisation beyond it. The motion and its forces are only those within the cell. By the forces that set off that motion, the phonons' mean energy is 19 meV, and so the Huang–Rhys factor is 60. That makes the band 0.34 eV wide at half its height in the cold, and 0.58 eV at 300 K. The two states' parabolas cross 0.19 eV up, which is the classical barrier to capture without light. Any error in HSE06's gap passes into these energies. This capture is at the level (+2/+1), 2.04 eV above the valence-band top and 1.34 eV below the conduction-band bottom. That isn't among the levels above, since the state at a charge of +1 misses being stable by 0.43 eV where it comes nearest. In that state, with one unpaired electron and 41% of the atoms' spin on three Zn, its 4 nearest Zn (at first 2.33 Å away) move by 0.1 to 0.3 Å outwards. Stiff modes rule the phonons' mean energy, so the Huang–Rhys factor is a lower bound. In our tests in GaN, this method's emission peaks were 0.15 to 0.9 eV too low.", "With the Fermi level less than 0.60 eV above the valence-band top its energy is below zero, so it would form until it had pushed the Fermi level back.", "HSE06 often makes so wide a gap too narrow, by a few tenths of an eV or, in the widest, by over 2 eV, so levels may lie further from one edge or both than is given, and one just inside the true gap may be missed. The edges' error also passes into the formation energies of charged states, and of those with a shallow or localised carrier.", "Another form of this crystal is 1 meV per atom lower, so this one may be unstable to a distortion that this supercell can't hold."]}, "run_times": {"this_property": ["Our DFT code, r²SCAN single point (16 atoms, 36 k-points): 8 s on 4 vCPUs (Intel Xeon 6975P-C).", "Our DFT code, HSE06 single point (16 atoms, 36 k-points): 28 s on 16 vCPUs (AMD EPYC).", "Our DFT code, r²SCAN single point with band energies (16 atoms, 128 k-points, bands at 4 k-points): 19 s on 4 vCPUs (Intel Xeon 6975P-C).", "Our DFT code, r²SCAN DFPT Γ-point phonons, permittivity and Born charges with their ground state (16 atoms, 98 k-points, further k-points of its own for the field's response): 97 s on 16 vCPUs (AMD EPYC).", "pydefect, finite-size charge corrections, 18 runs: 2 to 4 s each on 4 vCPUs, summing to 42 s.", "Its runs, timed or not, include those on the perfect crystal, and any on an element, but not those behind its hull of competing phases."]}}